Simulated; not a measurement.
{"formula": "NbPdSi", "space_group": "Pnma", "property": "phonon-limited electrical resistivity", "method": {"name": "Harmonic phonons and their coupling to the electrons by linear response in r²SCAN, without spin–orbit coupling, and then the Boltzmann equation, whose result our own script scales to the converged plasma energy", "program": "dft", "known_error": "In our tests it gave 0.35 to 1.6 times the measured resistivities of 37 compounds, and typically 0.85 times."}, "notes": ["The mesh of phonons stands for a supercell 11 Å wide. The electrons' smearing of 0.4 eV, with which the phonons were calculated, can hide a weak charge-density wave. For the sums over the Fermi surface, the phonons and their coupling were interpolated onto a much denser mesh.", "The resistivity that is given without an axis is the inverse of the conductivity's mean over directions, the mean free path is a mean too, and the plasma energy a root mean square.", "In our tests on 20 superconductors, λ in r²SCAN was typically 1.5 times the value inferred from experiment."], "caution": "Some of these results are doubtful; see the notes after them.", "structure": {"cell": {"a": 6.463, "b": 3.755, "c": 7.447}, "sites": [["Nb", "4c", 0.0275, 0.25, 0.1637], ["Pd", "4c", 0.1479, 0.25, 0.5624], ["Si", "4c", 0.2692, 0.25, 0.8697]], "relaxed_in": "r²SCAN", "starting_structure": "a calculated one from the Materials Project"}, "values": {"resistivity_300K_microohm_cm": 77, "resistivity_by_axis_300K_microohm_cm": {"a": 78, "b": 83, "c": 70}, "resistivity_rise_300K_percent_per_K": 0.37, "resistivity_77K_microohm_cm": 12, "resistivity_of_8nm_wire_along_best_of_three_axes_300K_microohm_cm": 89, "current_weighted_mean_free_path_300K_nm": 2.7, "drude_lifetime_300K_fs": 7.9, "electronic_thermal_conductivity_by_wiedemann_franz_300K_W_per_m_K": 9.5, "plasma_energy_eV": 2.8, "plasma_energy_by_axis_eV": {"a": 2.8, "b": 2.7, "c": 2.9}, "root_mean_square_fermi_speed_1e6_m_per_s": 0.29, "states_of_both_spins_at_fermi_level_per_eV_per_atom": 0.57, "electron_phonon_coupling_lambda": 0.55, "transport_electron_phonon_coupling": 0.55, "phonon_energy_below_which_half_of_the_transport_coupling_lies_meV": 17, "phonon_energy_below_which_half_of_the_resistivity_at_77K_lies_meV": 15}, "ground_state": {"method": "r²SCAN", "program": "dft", "energy_above_hull_meV_per_atom": 0, "magnetic_order": "none"}, "notes_on_the_results": {"notes": ["In μΩ cm, the resistivity is 1207 times the transport coupling, λ_tr, over the square of the plasma energy in eV, times 0.95 for how fully 300 K excites the phonons, and times 0.99 for the rest: the current favours the states that scatter least, and the bands change within kT of the Fermi level. The rise with temperature and the value at 77 K are by Ziman's formula, which at 77 K lay 10 to 80% above the full Boltzmann equation in our tests.", "The mean free path is so short that a real crystal's resistivity would begin to saturate, below the value given. The wire is a square one along c, the best of three directions at right angles, whose walls scatter every electron diffusely. Wires in other directions may differ: in our two tests on cubic metals, they gave up to 7% more in NiAl, and about twice as much in ReO₃.", "The mean free path isn't scaled to the converged plasma energy, and its convergence with the mesh for the Fermi surface wasn't checked. With an eighth of the points on the mesh for the Fermi surface, the resistivity comes out within 1%, and the wire's differs by under 1%. The full mesh's density of states is within 3% of the converged one. The phonons' own mesh wasn't refined. At q = (0, 0, 0.5), q = (0, 0.5, 0), q = (0, 0.5, 0.5), q = (0.5, 0, 0.5), q = (0.5, 0.5, 0) and q = (0.5, 0.5, 0.5) in the reciprocal axes of the cell that is given, where a distortion would double the primitive cell, the phonons are merely interpolated, so an instability there could be missed."]}, "run_times": {"this_property": ["r²SCAN single point (12 atoms, 54 k-points): 7 s on 4 vCPUs (AMD EPYC).", "r²SCAN single point (12 atoms, 500 k-points): 11 s on 16 vCPUs (AMD EPYC).", "r²SCAN relaxation (12 atoms, 224 k-points, 3 steps): 9 s on 16 vCPUs (AMD EPYC).", "r²SCAN DFPT electron–phonon coupling with its ground state, Boltzmann resistivity and Eliashberg equations (12 atoms, 324 k-points, 12-point q-mesh, 6,144-point fine k- and q-mesh): 48 min on 60 vCPUs (Intel Xeon).", "Together these used 48 vCPU-hours."]}}